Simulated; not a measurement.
{"formula": "YSc3Zr2", "space_group": "Cmcm", "property": "magnetic ground state among collinear orders", "method": {"name": "r²SCAN", "program": "dft", "known_error": "On metals with no moment on V to Ni or in an f shell in our tests, it told rightly whether a magnet has a net moment or is an antiferromagnet in 4 of 7, gave moments to 7 of 18 that have no magnetic order, and made weak magnets' moments several times too large. Its competing phases and elements may have used any of our builds. Put on one zero, their energies agreed within 0.13 meV per atom in nine of ten, but about one magnetic run in fifty ended in another state."}, "notes": ["The moments are spins alone, and a site's is that within a sphere whose radius is about 0.4 of its atom's shortest bond.", "A label such as Sc1 counts that element's sites, in the structure's order."], "caution": "Some of these results are doubtful; see the notes after them.", "structure": {"cell": {"a": 3.331, "b": 17.647, "c": 10.454}, "sites": [["Y", "4c", 0, 0.2211, 0.25], ["Sc", "4c", 0, 0.8992, 0.25], ["Sc", "8f", 0, 0.3446, 0.0071], ["Zr", "4a", 0, 0, 0], ["Zr", "4c", 0, 0.5545, 0.25]], "relaxed_in": "r²SCAN", "starting_structure": "a calculated one from the Alexandria database"}, "values": {"magnetic_order": "antiferromagnetic", "kind_of_order_is_decided_in_this_method": false, "net_moment_μB_per_formula_unit": 0.0, "site_moments_μB": {"Sc1": [0.04, -0.04], "Zr1": [0.19, -0.19]}, "list_of_orders": [{"order": "the ground state's order (spins opposed in all of the Zr1–Zr1 pairs at 3.33 Å)", "energy_meV_per_magnetic_atom": -3.0}, {"order": "no moments", "energy_meV_per_magnetic_atom": 0}]}, "ground_state": {"method": "r²SCAN", "program": "dft", "energy_above_hull_meV_per_atom": 76}, "notes_on_the_results": {"notes": ["By their coarse meshes of k-points, the list's energies can be several meV off.", "The magnetic order is undecided, since the lowest states are too close to rank with confidence. The values are for one of them. Spins are opposed in all of the Zr1–Zr1 pairs at 3.33 Å. The spins form alternating (110) layers, 3.3 Å apart. Only some starts reach its moments, and DFT often gives such a metal moments that the real one lacks, so this one's may not be real.", "This is the lowest state found from nine collinear starts. The list's distances and energies, per magnetic atom, are from rougher runs with fewer k-points, on the structure relaxed from parallel spins. With the full k-points, and relaxed only where that promised a gain, this state lies 1.8 meV per magnetic atom below the state without moments. Relaxing this order promised next to no gain, so its structure is the one to which the parallel start relaxed. The atoms that count as magnetic here are half of the Zr."]}}